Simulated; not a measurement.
{"formula": "CrSnF4", "space_group": "C2/c", "property": "infrared spectrum", "method": {"name": "r²SCAN+U (U = 1 eV on Cr), from the harmonic vibrations at Γ and the Born charges, with those charges from Berry phases, and with the electronic permittivity in HSE06", "program": "dft", "known_error": "In our tests of r²SCAN on 200 measured infrared and Raman lines of 41 crystals, half of the frequencies were within 1.6% and nine in ten within 7%, soft ones worst, but no intensity was compared with a measurement; none of those tests was on a magnet."}, "notes": ["In our tests HSE06's electronic permittivity was 5% below the measured one in MnO, and 7 to 25% below PBEsol+U's in four oxides.", "By symmetry, the optical modes are 8Ag + 10Bg, seen in Raman spectra alone; and 7Au + 8Bu, seen in infrared spectra alone.", "Only a few kinds of bond are examined in naming a mode's motion, so it may also stretch others.", "The lines are at their harmonic, transverse frequencies, and a negative one is imaginary. Stability away from Γ wasn't calculated. Intensities are areas, averaged over directions and for a mole of the formula as it's written. A relative one has the largest as 100, and is null where symmetry forbids the line. Brackets give the direction of the field that is absorbed. Only the main shares of the kinetic energy are given.", "The values leave out spin–orbit coupling.", "The remaining notes are on the crystal's structure and ground state.", "In our tests on five chlorides and bromides, the gap in r²SCAN with a U was up to 1.5 eV too narrow. We have tested no fluoride, whose gap may be several eV too narrow.", "r²SCAN+U can choose the wrong magnetic order, or give one to a crystal that really has none."], "caution": "Some of these results are doubtful; see the notes after them.", "structure": {"cell": {"a": 7.226, "b": 11.139, "c": 5.524, "beta": 127.89}, "sites": [["Cr", "4e", 0, 0.1029, 0.25], ["Sn", "4e", 0, 0.6322, 0.25], ["F", "8f", 0.157, 0.225, 0.1655], ["F", "8f", 0.2161, 0.0164, 0.7675]], "relaxed_in": "r²SCAN+U (U = 1 eV on Cr)", "starting_structure": "a calculated one from the Alexandria database"}, "values": {"infrared_active_lines": 15, "strongest_line_cm-1": null, "as_calculated_for_the_unstable_structure": {"strongest_line_cm-1": null, "its_intensity_km_per_mol": null, "total_intensity_km_per_mol": 2053, "highest_polar_longitudinal_frequency_cm-1": 515, "lines": [{"frequency_cm-1": -81, "symmetry": "Bu (⊥ b)", "relative_intensity": 100, "raman_active": false, "kinetic_energy": "F 72%, Sn 28%"}, {"frequency_cm-1": -28, "symmetry": "Bg", "relative_intensity": null, "raman_active": true, "kinetic_energy": "F 49%, Sn 43%"}, {"frequency_cm-1": -20, "symmetry": "Au (∥ b)", "relative_intensity": 53, "raman_active": false, "kinetic_energy": "Sn 46%, F 41%"}, {"frequency_cm-1": 70, "symmetry": "Ag", "relative_intensity": null, "raman_active": true, "kinetic_energy": "F 53%, Cr 28%, Sn 18%"}, {"frequency_cm-1": 79, "symmetry": "Bg", "relative_intensity": null, "raman_active": true, "kinetic_energy": "Cr 52%, Sn 31%, F 17%"}, {"frequency_cm-1": 80, "symmetry": "Bu (⊥ b)", "relative_intensity": 32, "raman_active": false, "kinetic_energy": "F 74%, Sn 19%"}, {"frequency_cm-1": 83, "symmetry": "Bg", "relative_intensity": null, "raman_active": true, "kinetic_energy": "Sn 83%"}, {"frequency_cm-1": 108, "symmetry": "Bu (⊥ b)", "relative_intensity": 4, "raman_active": false, "kinetic_energy": "F 97%"}, {"frequency_cm-1": 111, "symmetry": "Bg", "relative_intensity": null, "raman_active": true, "kinetic_energy": "F 61%, Cr 22%, Sn 17%"}, {"frequency_cm-1": 117, "symmetry": "Ag", "relative_intensity": null, "raman_active": true, "kinetic_energy": "Sn 51%, F 49%"}, {"frequency_cm-1": 130, "symmetry": "Au (∥ b)", "relative_intensity": 0, "raman_active": false, "kinetic_energy": "F 97%"}, {"frequency_cm-1": 149, "symmetry": "Bu (⊥ b)", "relative_intensity": 38, "raman_active": false, "kinetic_energy": "F 63%, Sn 33%"}, {"frequency_cm-1": 149, "symmetry": "Ag", "relative_intensity": null, "raman_active": true, "kinetic_energy": "F 74%, Sn 24%"}, {"frequency_cm-1": 153, "symmetry": "Bu (⊥ b)", "relative_intensity": 16, "raman_active": false, "kinetic_energy": "Cr 72%"}, {"frequency_cm-1": 154, "symmetry": "Bg", "relative_intensity": null, "raman_active": true, "kinetic_energy": "F 82%, Sn 18%"}, {"frequency_cm-1": 161, "symmetry": "Au (∥ b)", "relative_intensity": 0, "raman_active": false, "kinetic_energy": "F 95%"}, {"frequency_cm-1": 176, "symmetry": "Bg", "relative_intensity": null, "raman_active": true, "kinetic_energy": "F 77%, Cr 23%"}, {"frequency_cm-1": 181, "symmetry": "Ag", "relative_intensity": null, "raman_active": true, "kinetic_energy": "F 91%"}, {"frequency_cm-1": 197, "symmetry": "Bg", "relative_intensity": null, "raman_active": true, "kinetic_energy": "F 58%, Cr 37%"}, {"frequency_cm-1": 216, "symmetry": "Ag", "relative_intensity": null, "raman_active": true, "kinetic_energy": "F 95%"}, {"frequency_cm-1": 217, "symmetry": "Au (∥ b)", "relative_intensity": 17, "raman_active": false, "kinetic_energy": "F 80%, Cr 19%"}, {"frequency_cm-1": 223, "symmetry": "Bu (⊥ b)", "relative_intensity": 8, "raman_active": false, "kinetic_energy": "F 70%, Cr 25%"}, {"frequency_cm-1": 252, "symmetry": "Ag", "relative_intensity": null, "raman_active": true, "kinetic_energy": "F 93%"}, {"frequency_cm-1": 262, "symmetry": "Bg", "relative_intensity": null, "raman_active": true, "kinetic_energy": "F 88%"}, {"frequency_cm-1": 299, "symmetry": "Bu (⊥ b)", "relative_intensity": 3, "raman_active": false, "kinetic_energy": "F 97%", "motion": "stretches Cr–F"}, {"frequency_cm-1": 328, "symmetry": "Au (∥ b)", "relative_intensity": 0, "raman_active": false, "kinetic_energy": "F 99%"}, {"frequency_cm-1": 329, "symmetry": "Bg", "relative_intensity": null, "raman_active": true, "kinetic_energy": "F 97%", "motion": "stretches Cr–F"}, {"frequency_cm-1": 397, "symmetry": "Ag", "relative_intensity": null, "raman_active": true, "kinetic_energy": "F 52%, Cr 47%", "motion": "stretches Cr–F"}, {"frequency_cm-1": 404, "symmetry": "Au (∥ b)", "relative_intensity": 62, "raman_active": false, "kinetic_energy": "F 61%, Cr 39%", "motion": "stretches Cr–F"}, {"frequency_cm-1": 408, "symmetry": "Bu (⊥ b)", "relative_intensity": 74, "raman_active": false, "kinetic_energy": "F 54%, Cr 46%", "motion": "stretches Cr–F"}, {"frequency_cm-1": 420, "symmetry": "Bg", "relative_intensity": null, "raman_active": true, "kinetic_energy": "F 58%, Cr 42%", "motion": "stretches Cr–F"}, {"frequency_cm-1": 426, "symmetry": "Au (∥ b)", "relative_intensity": 2, "raman_active": false, "kinetic_energy": "F 96%", "motion": "stretches Cr–F"}, {"frequency_cm-1": 428, "symmetry": "Ag", "relative_intensity": null, "raman_active": true, "kinetic_energy": "F 94%", "motion": "stretches Cr–F"}]}}, "ground_state": {"method": "r²SCAN+U", "program": "dft", "energy_above_hull_meV_per_atom": 159, "magnetic_order": "ferromagnetic"}, "notes_on_the_results": {"notes": ["The mode at 81i cm⁻¹ would give the strongest line if its frequency were real. No line or strength counts as a value, since the structure is unstable.", "The Born charges, as means over directions and each element's atoms, are 2.32 for Cr, 3.43 for Sn and −1.44 for F. A line's dipole needn't follow from the mean Born charges, since their principal values run from 1.82 to 2.90 for Cr and from −2.07 to −0.57 for F.", "An imaginary frequency means that in r²SCAN+U the crystal would distort along that vibration. Moving the atoms along the vibration at 81i cm⁻¹ would lower the space group to Cc.", "The remaining notes are on the crystal's structure and ground state.", "Another structure of this formula, one from Alexandria in space group C2/c too but with its atoms arranged differently, lies 76 meV per atom below the crystal."]}, "run_times": {"this_property": ["r²SCAN+U finite-difference Γ-point phonons with their ground state (12 atoms, 90 k-points, spin-polarised): 2.2 min on 16 vCPUs (Intel Xeon).", "r²SCAN+U single point with Berry-phase polarisation, 19 runs (12 atoms, 6×6×6 k-mesh, spin-polarised): 14 s to 2.3 min each on 16 vCPUs (Intel Xeon), summing to 12 min.", "HSE06 single point (12 atoms, 36 k-points, spin-polarised): 80 s on 16 vCPUs (Intel Xeon).", "HSE06 DFPT permittivity and Born charges with their ground state (12 atoms, 36 k-points, further k-points of its own for the field's response, spin-polarised): 3.1 min on 32 vCPUs (Intel Xeon).", "Together these used 5.9 vCPU-hours."]}}